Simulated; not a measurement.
{"material": "amorphous Co₇₃Fe₁₅B₁₂", "nominal_atomic_percent": {"B": 12.0, "Co": 73.0, "Fe": 15.0}, "how_its_cells_were_made": "The learned potential PET-OMat-S 1.0 cooled 4 melts of about 100 atoms (starting temperature 2700 to 2900 K) at 74 to 80 K/ps, with its pressure corrected to DFT's, to 45% of their starting temperature, and then to 300 K in a few ps. VASP, in r²SCAN at one k-point, with collinear spin from a ferromagnetic start, then relaxed each glass's atoms and volume at 0 K. So fast a quench leaves more disorder than a real glass has, and the composition may really crystallise or unmix.", "cell": "Number 4 of 4. One cell's values scatter about the glass's.", "atoms_in_the_cell": {"B": 12, "Co": 74, "Fe": 15}, "structure": {"method": "A learned potential's quench, relaxed in r²SCAN by VASP.", "cubic_cell_side_angstrom": 10.19, "positions_angstrom": {"B": [[8.87, 2.58, 8.29], [4.4, 8.02, 1.77], [2.33, 5.77, 7.33], [9.64, 9.94, 5.21], [2.85, 1.85, 8.16], [0.54, 1.25, 0.37], [4.29, 8.18, 8.02], [3.39, 7.24, 0.55], [3.41, 0.75, 9.4], [7.22, 7.95, 9.05], [9.67, 7.05, 0.92], [0.92, 8.59, 8.98]], "Co": [[8.2, 6.79, 7.65], [0.77, 2.71, 7.94], [6.08, 8.89, 4.59], [7.81, 4.64, 4.37], [7.11, 1.87, 0.1], [3.44, 4.49, 0.32], [9.26, 6.01, 5.63], [1.05, 4.5, 6.24], [1.38, 7.08, 0.06], [8.15, 9.85, 3.7], [4.77, 10.14, 0.78], [2.41, 1.05, 3.53], [3.53, 6.33, 8.97], [2.72, 3.11, 2.09], [0.95, 5.83, 3.88], [4.96, 7.03, 3.57], [0.49, 2.36, 2.24], [5.87, 0.09, 6.46], [4.46, 6.11, 6.85], [9.8, 0.97, 6.96], [6.67, 0.66, 2.07], [4.73, 2.08, 1.76], [9.0, 3.14, 6.04], [7.71, 7.31, 3.7], [5.86, 4.01, 0.73], [9.9, 3.94, 3.85], [6.34, 8.43, 2.06], [9.1, 5.88, 2.53], [0.55, 9.45, 0.6], [3.2, 5.97, 4.64], [7.91, 0.85, 5.7], [0.89, 4.7, 1.46], [9.38, 5.48, 10.03], [2.48, 8.31, 3.99], [7.24, 4.72, 6.82], [9.4, 4.57, 7.84], [7.49, 6.75, 0.63], [4.38, 4.55, 2.77], [8.96, 0.91, 1.48], [5.06, 6.2, 1.07], [8.33, 3.78, 1.65], [2.55, 8.74, 1.74], [5.41, 4.75, 4.84], [1.32, 4.83, 9.21], [9.22, 8.07, 9.45], [1.41, 0.38, 8.64], [9.2, 0.78, 9.27], [4.2, 2.55, 4.25], [7.85, 9.65, 7.9], [9.78, 3.06, 10.09], [0.41, 6.58, 7.96], [6.32, 3.18, 3.03], [1.45, 6.99, 5.79], [5.95, 1.03, 4.17], [3.46, 10.13, 7.39], [2.0, 3.63, 4.14], [8.08, 8.51, 5.83], [3.0, 3.85, 8.04], [4.39, 9.66, 3.05], [4.07, 8.22, 5.81], [6.62, 5.51, 2.6], [2.26, 1.94, 6.12], [6.1, 8.1, 7.36], [6.14, 6.1, 8.85], [0.72, 7.52, 2.33], [1.53, 9.73, 5.67], [7.33, 9.57, 0.12], [5.32, 4.12, 8.0], [0.47, 9.98, 3.08], [4.66, 2.35, 9.48], [3.52, 4.11, 5.9], [2.04, 2.57, 9.97], [6.99, 2.07, 7.81], [3.9, 0.29, 5.13]], "Fe": [[5.31, 8.06, 9.87], [8.31, 2.12, 3.53], [3.03, 8.94, 9.59], [7.55, 4.15, 9.29], [5.53, 0.15, 8.75], [8.78, 8.62, 1.87], [2.48, 0.78, 1.19], [6.54, 2.82, 5.54], [9.98, 8.03, 4.39], [4.61, 2.09, 6.88], [2.74, 6.17, 2.24], [0.32, 1.71, 4.72], [10.04, 8.75, 7.12], [6.54, 6.62, 5.61], [2.3, 8.03, 7.56]]}}, "density": {"method": "The volume that VASP's r²SCAN gave after the learned potential's quench.", "known_error": "Against 31 measured amorphous metals it was 3% high on average, and its root-mean-square error in a change was 9%.", "g_per_cm3": 8.36}}